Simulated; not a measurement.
{"formula": "K3YBi2S6", "space_group": "C2/m", "property": "orbital make-up of the electronic states", "method": {"name": "r²SCAN+rVV10, with Löwdin's projections of the states", "program": "our DFT code", "known_error": "In our tests on 61 crystals, our DFT code and VASP agreed within 0.05 eV on a centre and 1 point on a share nine times in ten, but another choice of orbitals often changes a share by 10 to 60% of itself, and typically moves a centre by 0.1 eV, or by 0.3 for an early metal's d and 0.7 for a metal's p."}, "notes": ["Our DFT code projects the states on free atoms' orbitals, made orthogonal by Löwdin's method, and our own script averages over energy, so counts and shares are approximate.", "A shell's centre is the mean energy of the middle 80% of its filled states, over all its element's atoms, and its marks are the means around their 10% and 90% points. Its count includes its share of the bonds, so a formally empty shell has one too.", "Energies are from the valence-band top, and states are counted down to −17 eV. A shell may have gaps between its marks, so its centre is a mean and needn't be a level. Weight in a distant band can pull a mark far out, and the centre too.", "The shares of the highest filled and the lowest empty state are means over any states that are degenerate with them. Those within 0.3 eV can differ, since a flatter band nearby can outweigh that state.", "The rest of the states lies in shells that aren't named, such as most elements' outer s, or in no orbital, as between the atoms. Most metals' empty p shells aren't projected on, so their neighbours' counts and shares take in part of that weight.", "The d shell of Y is wide enough to take in part of the neighbours' states, so its weight in the filled states can be too high.", "These states are calculated without spin–orbit coupling, which would split Bi 6p.", "The remaining notes are on the crystal's structure and ground state.", "Without spin–orbit coupling, the gap in r²SCAN+rVV10 of a compound of Pb, Bi or Po can be far wider than the real one, as it is in PbTe and Bi₂Te₃.", "With spin–orbit coupling a gap in r²SCAN+rVV10 is usually too narrow, so it needn't be nearer the real one than the gap without."], "values": {"filled_shells": {"K 3p": {"electrons_per_atom": 6.0, "centre_eV": -13.0, "lower_mark_eV": -13.2, "upper_mark_eV": -12.6}, "Y 4d": {"electrons_per_atom": 1.7, "centre_eV": null, "lower_mark_eV": null, "upper_mark_eV": -0.7}, "Bi 6s": {"electrons_per_atom": 2.0, "centre_eV": -9.45, "lower_mark_eV": -12.9, "upper_mark_eV": -2.2}, "Bi 6p": {"electrons_per_atom": 2.1, "centre_eV": null, "lower_mark_eV": null, "upper_mark_eV": -2.2}, "S 3p": {"electrons_per_atom": 4.9, "centre_eV": -1.68, "lower_mark_eV": -3.4, "upper_mark_eV": -0.6}}, "shares_within_0.3_eV_of_the_valence_band_top_percent": {"S 3p": 82, "Bi 6s": 13, "Y 4d": 3, "Bi 6p": 1, "the rest": 3}, "shares_within_0.3_eV_of_the_conduction_band_bottom_percent": {"Bi 6p": 59, "S 3p": 19, "Y 4d": 1, "the rest": 21}, "shares_of_the_highest_filled_state_percent": {"S 3p": 85, "Bi 6s": 13, "the rest": 2}, "shares_of_the_lowest_empty_state_percent": {"Bi 6p": 57, "S 3p": 17, "the rest": 26}}, "structure": {"cell": {"a": 7.083, "b": 12.266, "c": 7.658, "beta": 107.96}, "sites": [["K", "2a", 0, 0, 0], ["K", "4g", 0, 0.3305, 0], ["Y", "2d", 0, 0.5, 0.5], ["Bi", "4h", 0, 0.1663, 0.5], ["S", "4i", 0.2446, 0, 0.7107], ["S", "8j", 0.2328, 0.3371, 0.7097]], "relaxed_in": "r²SCAN+rVV10", "starting_structure": "a calculated one from the Alexandria database"}, "ground_state": {"method": "r²SCAN+rVV10", "program": "our DFT code", "energy_above_hull_meV_per_atom": 0, "magnetic_order": "none"}, "notes_on_the_results": {"notes": ["Part of Y 4d lies far down, among the s bands, which pull its lower mark down to −11.7 eV, and can pull its centre too, which comes out at −3.18 eV, so neither is given as a value.", "Part of Bi 6p lies far down, among the s bands, which pull its lower mark down to −11.5 eV, and can pull its centre too, which comes out at −3.92 eV, so neither is given as a value.", "The highest energy at which K 3p holds most of the states is −12.58 eV, with no empty range between that and the next filled states."]}, "run_times": {"this_property": ["Our DFT code, r²SCAN+rVV10 single point with density of states (12 atoms, 100 k-points, 800-point k-mesh for the density of states): 25 s on 16 vCPUs (AMD EPYC)."]}}